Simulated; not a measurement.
{"formula": "Y4RhIr3", "space_group": "P4/mmm", "property": "optical response and colour of a metal", "method": {"name": "r²SCAN", "program": "dft", "known_error": "In our tests on 21 metals, its reflectance near 633 nm missed the measured one by 4 percentage points in the median, but by 19 to 28 in copper, TiN and AuAl₂, and in an earlier test by 38 in VN."}, "notes": ["The spectrum is that of independent particles, without local fields or spin–orbit coupling. The free electrons' damping isn't calculated, but taken as 0.1 eV. The transitions between bands are smeared by 0.1 eV, and their lifetimes, which would smooth peaks and dips, are left out.", "A reflectance is a flat surface's at normal incidence, and the colour is that of its mirror reflection in daylight. They and ε are means over polarisations. The film is free-standing and has that mean ε, and the sunlight is AM1.5G. The sphere is far smaller than the wavelength, and a value for a range is a mean over photon energy. The dip is the lowest clear local minimum from 390 to 750 nm, and its place is only rough.", "These are the figures of the magnetic order that is given, and can change much with that order. The plasma energy and colour can be far off if the moments are false.", "The lowest plasmon is taken as the first energy at which ε₁ rises through zero with an ε₂ under 2, or under 5 if that zero is sharp. The strongest peak of energy loss can lie far higher. Over 8 eV ε₁ often grazes zero, so the plasmon can be many eV wide, and another zero could have counted. Its energy hasn't been tested against measurement."], "caution": "The crystal's structure or ground state is in some doubt; see the notes after the results.", "structure": {"cell": {"a": 4.859, "c": 6.758}, "sites": [["Y", "4i", 0, 0.5, 0.2503], ["Rh", "1a", 0, 0, 0], ["Ir", "1b", 0, 0, 0.5], ["Ir", "1c", 0.5, 0.5, 0], ["Ir", "1d", 0.5, 0.5, 0.5]], "relaxed_in": "r²SCAN", "starting_structure": "a calculated one from the Alexandria database"}, "values": {"unscreened_plasma_energy_of_free_electrons_eV": 3.83, "least_unscreened_plasma_energy_over_polarisations_eV": 3.64, "polarisation_of_plasmon_and_onset": "along c", "lowest_plasmon_eV": 11.09, "interband_onset_eV": null, "reflectance_percent": {"450 nm": 31, "550 nm": 54, "633 nm": 65, "650 nm": 66}, "permittivity_at_633_nm": {"ε1": -8.6, "ε2": 10}, "dip_in_reflectance": {"wavelength_nm": 480, "reflectance_percent": 30}, "interband_ε2": {"0.5 eV": 125, "0.75 eV": 73, "1 eV": 43, "1.25 eV": 27, "1.5 eV": 18, "2 eV": 9.6, "3 eV": 8.1, "5 eV": 13}, "plasmonic_quality_−ε1/ε2_at_633_nm": 0.85, "colour_CIELAB": {"L*": 78, "a*": 5, "b*": 26, "C*": 27}, "sunlight_absorbed_by_an_opaque_piece_percent": 36, "daylight_through_a_10_nm_film_percent": 47, "width_of_hyperbolic_range_eV": 0.0, "absorption_of_a_small_sphere_in_water_um2_per_um3": {"400 to 700 nm": 25, "700 to 1350 nm": 4.3}, "mean_interband_ε2_from_800_to_2500_nm": 51}, "ground_state": {"method": "r²SCAN", "program": "dft", "energy_above_hull_meV_per_atom": 2, "magnetic_order": "ferromagnetic", "kind_of_order_is_decided_in_this_method": false}, "notes_on_the_results": {"notes": ["The free electrons' plasma energy is 3.83 eV (3.6 across c and 4.2 along c). The plasmon is given for light polarised along c, where the crystal conducts best. That polarisation's ε₁ first rises through zero at 2.49 eV, but with an ε₂ of 6.0 that is too damped to count as a plasmon. The lowest zero that is sharp, or has little loss, is the plasmon at 11.09 eV.", "Up to 8 eV, the mean ε₂ of the transitions between bands has a local peak of 15 at 4.8 eV. For light polarised along c, the ε₂ of the transitions between bands is already over 1 at 0.3 eV, the lowest energy that is looked at, so no onset is given. A clear window, in which it stays under 1 just above the plasmon, is looked for only where the plasmon lies under 5 eV.", "Between 0.5 and 5 eV, a small sphere of it in water absorbs with its most prominent peak at 2.38 eV, where its cross-section for each volume is 41 μm² per μm³ and ε is −2.4 + 5.8i for the polarisation that absorbs most. The sphere's plasmon needs ε₁ near −3.5 and a small ε₂.", "From 4.76 eV to 4.83 eV, ε₁ is negative for one polarisation and positive for another. But to count as hyperbolic it has to be larger in size than ε₂ in both, and no such range is 0.05 eV wide. Within that stretch it comes nearest at 4.79 eV, where ε is 0.86 + 14i across c and −0.88 + 16i along c.", "The remaining notes are on the crystal's structure and ground state.", "The magnetic order is undecided, since the lowest states are too close to rank with confidence. DFT often gives a metal weak moments that the real one lacks, so this one's may not be real."]}, "run_times": {"this_property": ["r²SCAN single point with independent-particle optics (8 atoms, 576 k-points, 146 bands, k·p interpolation between the k-points, spin-polarised): 4.5 min on 4 vCPUs (AMD EPYC)."]}}